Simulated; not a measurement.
{"formula": "Mg6MnRh5", "space_group": "Cmmm", "property": "relaxed structure and formation energy", "method": {"name": "r²SCAN", "program": "dft", "known_error": "On magnetic metals in our tests, it missed measured formation enthalpies by 0.08 eV per atom and volumes by 2% on average. Its competing phases and elements may have used any of our builds. Put on one zero, their energies agreed within 0.13 meV per atom in nine of ten, but about one magnetic run in fifty ended in another state."}, "notes": ["A learned potential took the relaxation's first steps, and DFT finished it. No distortion of lower symmetry was looked for, except any that an order of spins or orbitals brings, so the crystal may be unstable against one.", "The hull is built from a list of measured and predicted phases of these elements, in the same method. Most of those were relaxed by a learned potential and then loosely by DFT, which in a few left the potential's cell as it was.", "In our tests the cohesive energies of 22 transition metals missed by 0.4 eV per atom on average, and a compound carries its elements' errors in proportion.", "The states at the Fermi level are averaged over about 0.1 eV.", "A label such as Mg1 counts that element's sites, in the structure's order.", "The formation energy is relative to hcp Mg, antiferromagnetic δ-Mn (lower in r²SCAN than its usual form) and fcc Rh.", "Our list of phases has no other structure of this formula, so none was compared.", "r²SCAN can give a metal moments that are too large, or that the real one lacks, and can choose the wrong order."], "values": {"formation_energy_eV_per_atom": -0.438, "energy_above_hull_meV_per_atom": 13, "cohesive_energy_eV_per_atom": 3.83, "band_gap_eV": 0.0, "states_at_fermi_level_per_eV_per_atom": 0.33, "unenhanced_sommerfeld_coefficient_mJ_per_K2_per_mol_of_atoms": 0.78, "density_g_per_cm3": 6.53, "volume_Å3_per_atom": 15.15, "magnetic_order": "antiferromagnetic", "kind_of_order_is_decided_in_this_method": true, "net_moment_μB_per_formula_unit": 0.0, "dimensions_of_bonding": 3, "is_polar": false, "nearest_neighbours_Å": {"Mg–Rh": 2.62, "Mg–Mn": 2.76}, "neighbours": {"Mg1": "6 Rh (2 at 2.62, 2 at 2.63 and 2 at 2.65 Å), 2 Mn at 2.76 Å and 1 Mg at 2.91 Å", "Mg2": "7 Rh at 2.64 to 2.78 Å, 1 Mn at 2.80 Å and 6 Mg at 2.98 to 3.20 Å", "Mn": "8 Mg (4 at 2.76 and 4 at 2.80 Å) and 6 Rh (4 at 3.00 and 2 at 3.13 Å)", "Rh1": "8 Mg (4 at 2.63 and 4 at 2.76 Å), 4 Rh at 3.09 Å and 2 Mn at 3.13 Å", "Rh2": "8 Mg (2 at 2.65, 4 at 2.73 and 2 at 2.78 Å), 2 Mn at 3.00 Å and 2 Rh at 3.13 Å", "Rh3": "8 Mg (2 at 2.62, 2 at 2.64 and 4 at 2.68 Å) and 6 Rh (2 at 3.09, 2 at 3.13 and 2 at 3.16 Å)"}, "lowest_mixture_of_other_formulas": [{"formula": "Mg2Rh", "space_group": "I4/mmm", "share_of_atoms": 0.5, "formation_energy_eV_per_atom": -0.429, "structure_is_from": "the Materials Project"}, {"formula": "Mg2MnRh3", "space_group": "Cmmm", "share_of_atoms": 0.5, "formation_energy_eV_per_atom": -0.474, "structure_is_by_analogy": true}], "energy_above_that_mixture_meV_per_atom": 13}, "structure": {"cell": {"a": 4.385, "b": 13.251, "c": 6.259}, "sites": [["Mg", "4k", 0, 0, 0.2676], ["Mg", "8n", 0, 0.3262, 0.2556], ["Mn", "2b", 0.5, 0, 0], ["Rh", "2c", 0.5, 0, 0.5], ["Rh", "4i", 0, 0.1551, 0], ["Rh", "4j", 0, 0.1642, 0.5]], "relaxed_in": "r²SCAN", "before_relaxation": {"source": "a calculated one from the Alexandria database", "space_group": "Cmmm", "cell": {"a": 4.414, "b": 13.342, "c": 6.323}, "sites": [["Mg", "4k", 0, 0, 0.2681], ["Mg", "8n", 0, 0.3266, 0.2554], ["Mn", "2b", 0.5, 0, 0], ["Rh", "2c", 0.5, 0, 0.5], ["Rh", "4i", 0, 0.1538, 0], ["Rh", "4j", 0, 0.1645, 0.5]]}}, "run_times": {"relaxation_and_ground_state": ["The learned potential PET-OMat, first guess at the structure, which DFT may not use (12 atoms): 12 s on 4 vCPUs (AMD EPYC).", "r²SCAN single point (12 atoms, 48 k-points, spin-polarised): 16 s on 4 vCPUs (AMD EPYC).", "r²SCAN single point, 11 runs (spin-polarised): from 11 s (12 atoms, 324 k-points, light settings) to 35 s (24 atoms, 210 k-points, light settings) on 16 vCPUs, summing to 3.4 min.", "r²SCAN relaxation, 3 runs (spin-polarised): from 18 s (12 atoms, 192 k-points, 6 steps) to 61 s (24 atoms, 288 k-points, 4 steps) on 16 vCPUs (AMD EPYC), summing to 1.8 min.", "r²SCAN single point with band energies (24 atoms, 288 k-points, bands at 119 k-points, spin-polarised): 67 s on 16 vCPUs (AMD EPYC).", "Together these used 1.7 vCPU-hours."]}}